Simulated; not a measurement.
{"reaction": "AlCl3(PMe3) → AlCl3 + PMe3", "what": "Loss of PMe3 from trichloro(trimethylphosphine)aluminium as a neutral molecule, in the gas", "ligands": {"PMe3": "trimethylphosphine"}, "about": "Each species is calculated as one uncharged molecule in vacuum, in its lowest form found, whatever its form in a real solid, liquid or vapour. Molecules are chosen to fill series, and some have never been made.", "series": ["Loss of PMe3 from MCl3(PMe3) as a neutral molecule, in the gas", "Loss of L from AlCl3L as a neutral molecule, in the gas", "Loss of PMe3 from Al(PMe3)Z3 as a neutral molecule, in the gas"], "method": {"program": "The DFT code, in Gaussian basis sets, with all electrons and scalar relativity (X2C).", "structures": "Shapes, conformers and spins were searched with the learned potential OrbMol-v2. The lowest few of each spin were then relaxed in PBE0-D3(BJ), which also gave the harmonic vibrations. That used x2c-TZVPPall on C and H, and the energies' basis on other atoms.", "energies": "Single points on those structures, each with a search for lower electronic states, in x2c-TZVPPall (quadruple zeta from K on) with added diffuse functions, and with no counterpoise correction. Open shells are unrestricted, and so is a singlet where that lowers it. Each species has the spin that is lowest in ωB97M-V, which is the main method. ωB97M(2) is a double hybrid.", "CCSD(T)": "On restricted Hartree–Fock orbitals, in x2c-TZVPPall, plus MP2's change on going to x2c-QZVPPall with added diffuse functions. Hf to Hg instead have cc-pwCVTZ-PP and cc-pwCVQZ-PP, with core potentials. The valence is correlated, with any shells just under it, and the rest is frozen. It isn't extrapolated to a complete basis.", "thermal_terms": "An ideal gas at 1 bar, of rigid rotors with PBE0-D3(BJ)'s unscaled harmonic vibrations. The entropy of modes under about 100 cm⁻¹ is damped by Grimme's formula. Only one conformer counts, so entropies and free energies of floppy molecules are rough. All the methods share these terms, and the spin–orbit shift.", "charges_and_bond_orders": "Intrinsic charges and spin populations come from the DFT code's own form of intrinsic atomic orbitals, and bond orders are Wiberg–Mayer indices in similar orbitals.", "spin_orbit_coupling": "Only degenerate radicals' first-order lowering is counted, from their PBE0 orbitals, or for a free atom from the DFT code's built-in PBE atom."}, "check_against_measurements": "On 25 measured binding enthalpies of neutral ligands (mostly CO on transition metals, and amines and ethers on group 13), ωB97M-V is off by a mean of 13 kJ/mol (12%), and misses the marks that were set beforehand. Its changes between like molecules are 52% off, and 23 of the 27 clear ones have the right sign. The other methods' mean errors are PBE0-D3(BJ) 14% (a miss), r²SCAN-D4 17% (a miss), ωB97M(2) 27% (a miss), CCSD(T) 9.9% on 18. CCSD(T)'s leaves out 2 cases with a free Cu atom or opposed spins, withheld by a rule made after this check showed that such values can be far off.", "check_of_the_search": "Of 139 random reactions that were searched again, with 2.5 times the effort and other random starts, 0 of 263 species and 2 of 32 saddles came out over 4 kJ/mol lower. The largest fall in a barrier was 41 kJ/mol (13%). The reaction enthalpies moved by a mean of 0.1 kJ/mol (0.04%). That leaves out 1 whose repeat hadn't ended.", "products_less_reactants": {"enthalpy_at_298_K_kJ_per_mol": {"ωB97M-V": 147.6, "PBE0-D3(BJ)": 163.9, "r²SCAN-D4": 156.9, "ωB97M(2)": 148.5, "CCSD(T)": 145.6}, "agreement": "The 5 values agree on its sign. They span 18 kJ/mol, or 12% of ωB97M-V's.", "its_parts_kJ_per_mol": {"ωB97M-V electronic energy": 155.1, "spin–orbit shift": 0.0, "PBE0-D3(BJ) zero-point energy": -5.8, "heating to 298 K": -1.7}, "PBE0-D3(BJ)_entropy_at_298_K_J_per_mol_K": 157, "ωB97M-V_Gibbs_energy_at_1_bar_kJ_per_mol": {"298 K": 101, "500 K": 66, "700 K": 32}, "D3(BJ)_dispersion's_part_of_PBE0's_value_kJ_per_mol": 21.6}, "the_broken_bond_in_PBE0-D3(BJ)": {"ligand": "PMe3", "distances_Å": {"Al–P": 2.398}, "bond_order": 0.61, "relaxed_force_constant_N_per_m": 122, "ligand's_intrinsic_charge_e": 0.46, "ligand's_Bader_charge_e": 0.09, "electronic_energy_to_part_the_unrelaxed_fragments_kJ_per_mol": 225, "their_relaxation_afterwards_kJ_per_mol": {"the rest": -35, "the ligand": -19}}, "ceilings_on_the_rate": {"method": "A rough ceiling, as no path was searched: the equilibrium constant, times the rate at which the two products would rejoin if every collision of hard spheres 5 Å across did so, and at most kT/h. A barrier to rejoining, a change of spin or the need to line up makes the real rate lower, perhaps by powers of ten. It's the forward rate alone, in the high-pressure limit, so a small molecule at a reactor's pressure can be far slower, and a surface far faster. The rates aren't checked against measurements, and an error of 10 kJ/mol changes one 8-fold at 300 °C. The methods share their entropies, whose error can be tenfold too, and isn't in the spread.", "200 °C": {"log10_of_the_rate_per_s": {"ωB97M-V": 1.9, "PBE0-D3(BJ)": 0.1, "r²SCAN-D4": 0.9, "ωB97M(2)": 1.8, "CCSD(T)": 2.2}, "spread_across_methods_in_powers_of_ten": 2.0, "in_ωB97M-V": {"set_by": "the products' parting", "ΔH_kJ_per_mol": 145, "log10_of_the_prefactor_of_exp(−ΔH/RT)_per_s": 17.9}}, "300 °C": {"log10_of_the_rate_per_s": {"ωB97M-V": 4.8, "PBE0-D3(BJ)": 3.3, "r²SCAN-D4": 4.0, "ωB97M(2)": 4.7, "CCSD(T)": 5.0}, "spread_across_methods_in_powers_of_ten": 1.7, "in_ωB97M-V": {"set_by": "the products' parting", "ΔH_kJ_per_mol": 143, "log10_of_the_prefactor_of_exp(−ΔH/RT)_per_s": 17.9}}, "400 °C": {"log10_of_the_rate_per_s": {"ωB97M-V": 6.8, "PBE0-D3(BJ)": 5.6, "r²SCAN-D4": 6.1, "ωB97M(2)": 6.8, "CCSD(T)": 7.0}, "spread_across_methods_in_powers_of_ten": 1.4, "in_ωB97M-V": {"set_by": "the products' parting", "ΔH_kJ_per_mol": 142, "log10_of_the_prefactor_of_exp(−ΔH/RT)_per_s": 17.8}}}, "species": [{"species": "AlCl3(PMe3)", "name": "trichloro(trimethylphosphine)aluminium", "formula": "C3H9AlCl3P", "spin": "singlet", "starts_relaxed": {"by the learned potential": 32, "by DFT, until clearly higher": 1}, "in_PBE0-D3(BJ)": {"bonds_to_the_centre": [{"ligand": "Cl", "count": 3, "distances_Å": {"Al–Cl": 2.121}, "bond_order": 0.83, "relaxed_force_constant_N_per_m": 217, "ligand's_intrinsic_charge_e": -0.42}, {"ligand": "PMe3", "count": 1, "distances_Å": {"Al–P": 2.398}, "bond_order": 0.61, "relaxed_force_constant_N_per_m": 122, "ligand's_intrinsic_charge_e": 0.46}], "angles_degrees": {"Cl–Al–Cl": [116], "Cl–Al–P": [102]}, "centre's_charge_e": {"intrinsic": 0.81, "Bader": 2.4}, "dipole_moment_D": 7.64, "highest_filled_level_eV": -8.1, "orbital_gap_eV": 7.45, "zero_point_energy_kJ_per_mol": 313.9, "entropy_at_298_K_J_per_mol_K": 471, "strongest_harmonic_infrared_bands_[cm⁻¹,km/mol]": [[426, 72], [548, 259], [971, 58], [987, 69], [1316, 30]], "atoms_Å": "Al 0.000 0.000 0.000; Cl 1.415 0.653 -1.439; Cl -1.677 -1.049 -0.765; Cl -0.402 1.355 1.582; C 0.242 -2.504 2.455; P 1.206 -1.738 1.130; C 1.695 -3.080 0.020; C 2.729 -1.134 1.897; H 0.810 -3.288 2.957; H -0.039 -1.735 3.176; H -0.670 -2.925 2.030; H 0.800 -3.507 -0.433; H 2.321 -2.671 -0.774; H 2.243 -3.857 0.556; H 3.365 -0.702 1.124; H 2.477 -0.351 2.611; H 3.263 -1.938 2.405"}}, {"species": "AlCl3", "name": "aluminium trichloride", "formula": "AlCl3", "spin": "singlet", "starts_relaxed": {"by the learned potential": 16, "by DFT, until clearly higher": 3}, "in_PBE0-D3(BJ)": {"bonds_to_the_centre": [{"ligand": "Cl", "count": 3, "distances_Å": {"Al–Cl": 2.068}, "bond_order": 0.96, "relaxed_force_constant_N_per_m": 283, "ligand's_intrinsic_charge_e": -0.35}], "angles_degrees": {"Cl–Al–Cl": [120]}, "centre's_charge_e": {"intrinsic": 1.05, "Bader": 2.4}, "dipole_moment_D": 0.0, "highest_filled_level_eV": -9.4, "orbital_gap_eV": 7.9, "zero_point_energy_kJ_per_mol": 12.7, "entropy_at_298_K_J_per_mol_K": 313, "strongest_harmonic_infrared_bands_[cm⁻¹,km/mol]": [[143, 14], [202, 31], [624, 345]], "atoms_Å": "Al 0.000 0.000 0.000; Cl 0.428 1.221 -1.613; Cl 1.444 -0.356 1.436; Cl -1.870 -0.864 0.178"}}, {"species": "PMe3", "name": "trimethylphosphine", "formula": "C3H9P", "smiles": "CP(C)C", "spin": "singlet"}], "run_times": ["search over shapes, conformers and spins, with the learned potential OrbMol-v2, 3 runs (4 to 17 atoms): 15 to 115 s each on 4 vCPUs (AMD EPYC).", "PBE0-D3(BJ) relaxations and vibrations, in the DFT code (17 atoms): 160 s on 8 vCPUs (AMD EPYC).", "single points in four functionals, with PBE0's charges and bond orders, in the DFT code (17 atoms): 98 s on 8 vCPUs (AMD EPYC).", "PBE0-D3(BJ) relaxations and vibrations, in the DFT code, 2 runs (4 to 13 atoms): 23 to 50 s each on 4 vCPUs (AMD EPYC).", "single points in four functionals, with PBE0's charges and bond orders, in the DFT code, 2 runs (4 to 13 atoms): 18 to 56 s each on 4 vCPUs (AMD EPYC).", "CCSD(T) in a triple-zeta basis, and MP2 in a quadruple-zeta one, in the DFT code, 2 runs (13 to 17 atoms): 18 to 282 s each on 16 vCPUs (AMD EPYC).", "CCSD(T) in a triple-zeta basis, and MP2 in a quadruple-zeta one, in the DFT code (4 atoms): 6 s on 8 vCPUs (AMD EPYC).", "PBE0-D3(BJ) single points of the two unrelaxed fragments, in the DFT code (4 atoms): 9 s on 4 vCPUs (AMD EPYC)."]}